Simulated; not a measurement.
{"formula": "MgV2O4", "space_group": "P1", "property": "relaxed structure and formation energy", "method": {"name": "r²SCAN+U (U = 1 eV on V)", "program": "dft", "known_error": "On oxides and halides with a U in our tests, it missed measured formation enthalpies by 0.03 eV per atom and volumes by 1% on average. Its competing phases and elements may have used any of our builds. Put on one zero, their energies agreed within 0.13 meV per atom in nine of ten, but about one magnetic run in fifty ended in another state."}, "notes": ["A learned potential took the relaxation's first steps, and DFT finished it. No distortion of lower symmetry was looked for, except any that an order of spins or orbitals brings, so the crystal may be unstable against one.", "The hull is built from a list of measured and predicted phases of these elements, in the same method. Most of those were relaxed by a learned potential and then loosely by DFT, which in a few left the potential's cell as it was.", "The energies of the metals with a U, and of O₂, F₂ and Cl₂, each have a shift that is fitted to measured formation enthalpies.", "A label such as Mg1 counts that element's sites, in the structure's order.", "The formation energy is relative to hcp Mg, V's fitted energy and O₂'s fitted energy.", "Its gap is called direct or indirect in the zone of the magnetic cell, which is twice as large as the crystal's primitive cell and folds its bands.", "In our tests on oxides, the gap in r²SCAN with a U missed measured ones by 0.5 eV on average, and was about as often too wide as too narrow.", "r²SCAN+U can choose the wrong magnetic order, or give one to a crystal that really has none.", "With a U, an order of the d orbitals can distort a crystal far more than it really does."], "caution": "Some of these results are doubtful; see the notes after them.", "structure": {"cell": {"a": 5.937, "b": 5.942, "c": 14.588, "alpha": 90.21, "beta": 90.34, "gamma": 119.69}, "sites": [["Mg", "1a", 0, 0, 0], ["Mg", "1a", 0.0063, 0.005, 0.3746], ["Mg", "1a", 0.1667, 0.3323, 0.833], ["Mg", "1a", 0.3337, 0.6657, 0.6662], ["Mg", "1a", 0.5011, 0.9993, 0.5006], ["Mg", "1a", 0.8348, 0.6672, 0.1659], ["V", "1a", 0.1633, 0.8305, 0.8325], ["V", "1a", 0.3315, 0.161, 0.1663], ["V", "1a", 0.333, 0.6581, 0.2926], ["V", "1a", 0.3355, 0.6693, 0.0422], ["V", "1a", 0.5062, 0.4999, 0.5001], ["V", "1a", 0.6618, 0.3257, 0.957], ["V", "1a", 0.6658, 0.8342, 0.8334], ["V", "1a", 0.6687, 0.3296, 0.3364], ["V", "1a", 0.6687, 0.3382, 0.7104], ["V", "1a", 0.8339, 0.1626, 0.1675], ["V", "1a", 0.9983, 0.994, 0.6226], ["V", "1a", 0.9992, 0.4983, 0.4995], ["O", "1a", 0.0022, 0.0064, 0.2395], ["O", "1a", 0.0186, 0.5178, 0.7538], ["O", "1a", 0.1633, 0.3213, 0.0865], ["O", "1a", 0.1663, 0.8486, 0.0877], ["O", "1a", 0.1704, 0.8173, 0.5783], ["O", "1a", 0.1708, 0.3453, 0.5785], ["O", "1a", 0.313, 0.1473, 0.9128], ["O", "1a", 0.3314, 0.6704, 0.9105], ["O", "1a", 0.3375, 0.6613, 0.4225], ["O", "1a", 0.3669, 0.1901, 0.4188], ["O", "1a", 0.4945, 0.9855, 0.7536], ["O", "1a", 0.4972, 0.516, 0.7548], ["O", "1a", 0.5048, 0.0086, 0.2494], ["O", "1a", 0.5069, 0.4775, 0.2481], ["O", "1a", 0.6492, 0.8152, 0.5794], ["O", "1a", 0.666, 0.3254, 0.0904], ["O", "1a", 0.6669, 0.3368, 0.5791], ["O", "1a", 0.6849, 0.8499, 0.0871], ["O", "1a", 0.8277, 0.1879, 0.4193], ["O", "1a", 0.8297, 0.6463, 0.4205], ["O", "1a", 0.8336, 0.1491, 0.9118], ["O", "1a", 0.8352, 0.6777, 0.9136], ["O", "1a", 0.9779, 0.4802, 0.2489], ["O", "1a", 0.9988, 0.9943, 0.7552]], "relaxed_in": "r²SCAN+U (U = 1 eV on V)", "before_relaxation": {"source": "a calculated one from the Alexandria database", "space_group": "Cm", "cell": {"a": 10.452, "b": 6.09, "c": 14.789, "beta": 90.38}, "sites": [["Mg", "2a", 0, 0, 0], ["Mg", "2a", 0.0046, 0, 0.3754], ["Mg", "2a", 0.1673, 0, 0.833], ["Mg", "2a", 0.3343, 0, 0.6661], ["Mg", "2a", 0.5013, 0, 0.4998], ["Mg", "2a", 0.8348, 0, 0.1666], ["V", "2a", 0.33, 0, 0.2924], ["V", "2a", 0.3364, 0, 0.0421], ["V", "2a", 0.6635, 0, 0.9568], ["V", "2a", 0.667, 0, 0.3362], ["V", "2a", 0.6711, 0, 0.7109], ["V", "2a", 0.9971, 0, 0.6225], ["V", "4b", 0.0827, 0.2475, 0.1662], ["V", "4b", 0.2498, 0.2508, 0.5007], ["V", "4b", 0.4175, 0.2502, 0.8329], ["O", "2a", 0.0058, 0, 0.2391], ["O", "2a", 0.1603, 0, 0.0861], ["O", "2a", 0.1741, 0, 0.5802], ["O", "2a", 0.3294, 0, 0.4245], ["O", "2a", 0.3371, 0, 0.9096], ["O", "2a", 0.4938, 0, 0.754], ["O", "2a", 0.5093, 0, 0.2501], ["O", "2a", 0.6623, 0, 0.0912], ["O", "2a", 0.6721, 0, 0.578], ["O", "2a", 0.8218, 0, 0.4185], ["O", "2a", 0.8405, 0, 0.9128], ["O", "2a", 0.9976, 0, 0.7562], ["O", "4b", 0.0755, 0.2389, 0.9125], ["O", "4b", 0.0941, 0.2677, 0.4204], ["O", "4b", 0.2423, 0.2636, 0.2477], ["O", "4b", 0.2594, 0.2386, 0.7544], ["O", "4b", 0.4099, 0.2381, 0.5791], ["O", "4b", 0.4243, 0.261, 0.0871]]}}, "values": {"formation_energy_eV_per_atom": -2.644, "energy_above_hull_meV_per_atom": 56, "band_gap_eV": 1.18, "gap_is_direct": false, "least_direct_gap_eV": 1.2, "density_g_per_cm3": 4.24, "volume_Å3_per_atom": 10.64, "magnetic_order": "antiferromagnetic", "kind_of_order_is_decided_in_this_method": true, "net_moment_μB_per_formula_unit": 0.0, "dimensions_of_bonding": 3, "is_polar": true, "nearest_neighbours_Å": {"V–O": 1.89, "Mg–O": 1.96}, "neighbours": {"Mg1, Mg3, Mg4, Mg5 and Mg6": "6 O at 2.05 to 2.09 Å [MgO₆ octahedron, angles 83 to 96°]", "Mg2": "4 O (1 at 1.96 and 3 at 1.97 Å) [MgO₄ tetrahedron]", "V1, V2, V5, V7, V8, V10 and V12": "6 O at 1.96 to 2.08 Å [VO₆ octahedron, angles 85 to 95°]", "V3, V4, V6, V9 and V11": "4 O at 1.89 to 1.95 Å [VO₄ tetrahedron]", "O1, O10 and O19": "2 V at 1.96 to 2.01 Å and 2 Mg at 1.96 to 2.08 Å", "O2, O4, O5, O7, O12, O15, O18 and O21": "2 V at 1.90 to 2.00 Å and 2 Mg at 2.06 to 2.08 Å", "O3, O6, O8, O9, O11, O14, O16, O17, O22, O23 and O24": "3 V at 1.89 to 2.08 Å and 1 Mg at 2.07 to 2.09 Å", "O13": "4 V (1 at 1.92, 1 at 2.06 and 2 at 2.08 Å)", "O20": "1 Mg at 1.97 Å and 3 V (1 at 2.00 and 2 at 2.04 Å)"}, "shortest_distances_of_other_pairs_Å": {"V–V": 2.91, "Mg–V": 2.95, "Mg–Mg": 2.98}, "lowest_mixture_of_other_formulas": [{"formula": "V2O3", "space_group": "C2/c", "share_of_atoms": 0.714, "formation_energy_eV_per_atom": -2.517, "structure_is_from": "the Materials Project"}, {"formula": "MgO", "space_group": "Fm-3m", "share_of_atoms": 0.286, "formation_energy_eV_per_atom": -3.047, "structure_is_from": "the Materials Project"}], "energy_above_that_mixture_meV_per_atom": 24}, "measured": ["Measured on MgV2O4 (spinel, Fd-3m): density 4.246 g/cm³ (X-ray density).", "Measured on MgV2O4 (magnesiocoulsonite, Fd-3m): density 4.31 g/cm³.", "Measured on MgV2O4 (Fd-3m): volume 10.66 Å³/atom (diffraction)."], "notes_on_the_results": {"notes": ["The crystal's relaxation began in space group Cm with 42 atoms in the primitive cell, and didn't keep that symmetry.", "Through its 4 to 6 O, each Mg shares edges with 0 to 2 Mg and 0 to 5 V, and corners with 0 to 3 Mg (Mg–O–Mg 119 to 121°) and 4 to 9 V. Through its 4 to 6 O, each V shares edges with 0 to 4 Mg and 0 to 4 V, and corners with 0 to 6 Mg and 3 to 9 V (V–O–V 121 to 125°).", "The crystal lies 56 meV per atom above another structure of this formula, one from the Materials Project in space group I4_1/a. That structure has a formation energy of −2.700 eV per atom and 10.7 Å³ per atom, and is listed with 14 atoms in its primitive cell. On its own mesh of k-points, that structure's gap is 1.4 eV in r²SCAN+U (a full calculation may find another magnetic order, and a gap that differs by about 1 eV).", "Occupations of the d shells' natural orbitals, out of 1 for each spin, with U = 1 eV on V: V3, majority 0.98 × 2, 0.22, 0.21, 0.20 and minority 0.18, 0.17, 0.16, 0.09, 0.08; V4, majority 0.99, 0.97, 0.22, 0.21, 0.20 and minority 0.18, 0.17 × 2, 0.09, 0.08; V6, majority 0.99, 0.97, 0.22, 0.20 × 2 and minority 0.18, 0.17 × 2, 0.09, 0.08; V8, majority 0.98, 0.96, 0.27, 0.23, 0.16 and minority 0.23, 0.21, 0.10, 0.08 × 2. Other sites are left out.", "The electrons with a U may settle in several states, and this is the lowest that a search found in this cell. The orbitals with a U have less symmetry than the starting structure, and the atoms were free to follow."]}, "run_times": {"relaxation_and_ground_state": ["The learned potential PET-OMat, first guess at the structure, which DFT may not use (42 atoms): 10 s on 4 vCPUs (Intel Xeon).", "r²SCAN+U single point, 73 runs (spin-polarised): from 14 s (42 atoms, 16 k-points, light settings) to 9.5 min (84 atoms, 60 k-points) on 16 vCPUs, summing to 61 min.", "r²SCAN+U single point (42 atoms, 16 k-points, light settings): 24 s on 4 vCPUs (Intel Xeon).", "r²SCAN+U search for the lowest filling of the orbitals (42 atoms, 9 k-points, spin-polarised, light settings): 17 min on 4 vCPUs (Intel Xeon).", "r²SCAN+U search for the lowest filling of the orbitals, 2 runs (spin-polarised, light settings): 71 s (84 atoms, 4 k-points) and 8.0 min (42 atoms, 9 k-points) on 16 vCPUs (AMD EPYC).", "r²SCAN+U relaxation, 5 runs (spin-polarised): from 1.9 min (42 atoms, 42 k-points, 6 steps) to 3.8 min (42 atoms, 50 k-points, 7 steps) on 16 vCPUs, summing to 16 min.", "r²SCAN+U single point with band energies, 2 runs (84 atoms, 60 k-points, spin-polarised): 6.2 min (bands at 68 k-points) and 6.4 min (bands at 29 k-points) on 16 vCPUs.", "Together these used 27 vCPU-hours."]}}